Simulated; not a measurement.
{"material": "Pm-3m HoTl(100) on P4/mmm TiAlN₂(001) [rock salt (100)]", "family": "joints between two conductors", "design": {"substrate": "TiAlN2", "film": "HoTl", "fit": 1}, "method": "One abrupt interface between two stoichiometric slabs in vacuum, at 0 K, with the film strained to the substrate. Indices are on the axes of each space group's standard setting. Each crystal was relaxed beforehand in r²SCAN+rVV10 in VASP. The learned potential PET-MAD ranked its faces and endings, and with D3 chose the arrangement, and but for magnetic metals and some other magnets set the film's thinning and inner displacements and each slab's far face, which DFT holds as they are. r²SCAN+rVV10 in our DFT code (PAW, 480 eV, dipole correction) relaxed up to 6 Å on each side of the interface, and the same atoms of each slab alone, for up to three pairs of endings. The values are those of the pair with the highest work of separation less the cost of its two cuts, which is the potential's less what the bare slabs gain in DFT.", "check_against_measurements": {"summary": "The works were compared with published values for 30 pairs. The 6 pairs of solid elements, whose values rest on estimated surface energies, were 0.27 J/m² off (root mean square), but the 24 of a metal on a carbide, nitride or boride, mostly measured as liquid drops and then raised by 28% (the median by which the solid metals' calculated surface energies exceed their liquids' measured surface tensions), were 1.3 J/m² too high on average, and their differences hardly beat predicting none (1.15 against 1.26 J/m²). The work functions of 41 faces, nearly all of elements, were 0.31 eV off, and 0.11 eV too low on average. Works between other compounds, and the distance, are unchecked. About a fifth of the library was added after this comparison: most of its magnets, ordered alloys and semimetals, every crystal of over 24 atoms, and those with Pr, Nd or a noble gas.", "properties": {"work of separation": {"bar": "missed, with an error in a change of 1.18 J/m², against a bar of 0.45 and 1.44 for predicting no change", "least_change_taken_as_resolved": "1.45 J/m²"}, "contact potential": {"bar": "missed, with an error in a change of 0.41 eV, against a bar of 0.30 and 0.82 for predicting no change", "least_change_taken_as_resolved": "0.45 eV"}}}, "known_limit": "Where our DFT code holds a lanthanide's 4f shell in the core, it uses pslibrary's PAW files with an added f projector. That projector was set by agreement with VASP, so a repeat in VASP isn't wholly independent.", "warnings": ["Under this face, TiAlN₂'s ordered cell has planes with unlike shares of Al and Ti, where a random alloy's are alike. So its bare levels and the values belong to this ordering and ending, and needn't be the alloy's.", "The 4f electrons of Ho are held in the core, as for a trivalent atom, by pslibrary's PAW files with an added f projector that was set by agreement with VASP.", "TiAlN₂ is a small ordered cell, which stands for a crystal whose mixed atoms are usually disordered.", "Nothing tests how far the two crystals would react in time, or whether this interface could be grown. Other faces, endings or oxygen contents can give very different values."], "substrate": {"formula": "TiAlN2", "space_group": "P4/mmm", "lattice_lengths_A": [2.923, 2.923, 4.207], "face": "(001)", "cells_in_the_ending": 1, "outer_planes_before_relaxing": "TiN, AlN at 2.1 Å", "on_the_relaxed_bare_face": "each element's outermost atom lies at a depth of 0.0 Å for N, 0.0 Å for Ti and 2.1 Å for Al", "bare_work_function_eV": 1.64}, "film": {"formula": "HoTl", "space_group": "Pm-3m", "lattice_lengths_A": [3.731, 3.731, 3.731], "face": "(100)", "cells_in_the_ending": 1, "outer_planes_before_relaxing": "Ho, Tl at 1.9 Å", "on_the_relaxed_bare_face": "each element's outermost atom lies at a depth of 0.0 Å for Ho and 1.7 Å for Tl", "note": "The lattice lengths are the unstrained crystal's, and the bare levels the strained film's.", "bare_work_function_eV": 3.53}, "fit": "5 cells of HoTl(100) on 8 of TiAlN₂(001), with [02-1] along [110], in 68.4 Å² and 136 atoms; the film is strained by −0.9% and −0.9% in the plane and +2.0% along its normal", "values": {"work_of_separation_J_per_m2": 2.13, "shortest_distance_across_A": 2.53, "contact_potential_eV": 1.89}, "standard_errors": {}, "definitions": {"work_of_separation_J_per_m2": "The energy to part the interface into two relaxed slabs, with the film still strained.", "shortest_distance_across_A": "The shortest distance between an atom of the substrate and one of the film.", "contact_potential_eV": "The film's work function less the substrate's, on the bare faces that join."}, "search": ["the learned potential PET-MAD, with D3's dispersion, relaxed 32 placings of 4 pairs of endings, and has a work of separation of 1.78 J/m² for this one", "TiAlN₂ ends, before relaxing and in one cell of its face, in TiN, AlN at 2.1 Å", "HoTl ends, before relaxing and in one cell of its face, in Ho, Tl at 1.9 Å", "TiAlN₂'s indices are on its ordered cell's axes, and its (001) is the (100) face of its parent rock salt", "the potential has no spin, and was given Y in place of Ho"], "other_endings": ["in the same DFT with TiAlN₂ ending in AlN, TiN at 2.1 Å, which ranks 0.13 J/m² behind: contact potential +0.97 eV and work of separation 1.99 J/m², with a bare work function of 2.56 eV for TiAlN₂ and Ho–N nearest across (its joined cell's furthest atom, of Ho, moved 1.06 Å)", "in the same DFT with HoTl ending in Tl, Ho at 1.9 Å, which ranks 0.82 J/m² behind: contact potential +2.46 eV and work of separation 1.35 J/m², with a bare work function of 4.10 eV for HoTl and Tl–N nearest across (its joined cell's furthest atom, of Tl, moved 0.34 Å)"], "bonding": "shortest distance across 2.53 Å (Ho–N, the film's atom first); contacts within 1.17 times their covalent radii and 0.7 Å of both atoms' shortest: Ho–N 7.3 per nm² at 2.53–2.56 Å, Ho–Ti 14.6 per nm² at 2.96–3.17 Å", "structure": {"cell_A": [[5.847, 5.847, 0.0], [-5.847, 5.847, 0.0], [0.0, 0.0, 40.32]], "symbols": "Al N Ti N Al N Ti N Al N Ti N Al N Ti N Al N Ti N Al N Ti N Al N Ti N Al N Ti N Al N Ti N Al N Ti N Al N Ti N Al N Ti N Al N Ti N Al N Ti N Al N Ti N Al N Ti N Al N Ti N Al N Ti N Al N Ti N Al N Ti N Al N Ti N Al N Ti N Al N Ti N Al N Ti N Tl Ho Tl Ho Tl Ho Tl Ho Tl Ho Tl Ho Tl Ho Tl Ho Tl Ho Tl Ho Tl Ho Tl Ho Tl Ho Tl Ho Tl Ho Tl Ho Tl Ho Tl Ho Tl Ho Tl Ho", "substrate_atoms": 96, "positions_from_the_learned_potential_A": [[-2.92, 2.93, 7.04], [-1.47, 4.39, 6.95], [-1.46, 4.38, 9.11], [2.92, 8.77, 9.11], [2.92, 8.77, 11.19], [-1.46, 4.39, 11.19], [-1.45, 4.38, 13.28], [-2.92, 2.92, 13.27], [-2.9, 2.91, 15.36], [-1.44, 4.39, 15.37], [-1.47, 4.43, 17.52], [-2.96, 2.97, 17.37], [-2.92, 5.85, 7.04], [-1.47, 7.31, 6.95], [-1.46, 7.31, 9.11], [-2.92, 5.85, 9.11], [-2.92, 5.85, 11.19], [-1.46, 7.31, 11.19], [-1.46, 7.3, 13.28], [-2.92, 5.85, 13.27], [-2.89, 5.86, 15.35], [-1.45, 7.29, 15.33], [-1.44, 7.31, 17.38], [-2.95, 5.85, 17.38], [-0.0, 0.0, 7.04], [1.46, 1.46, 6.95], [1.46, 1.46, 9.11], [5.85, 5.85, 9.11], [0.0, 0.0, 11.19], [1.46, 1.46, 11.19], [1.46, 1.47, 13.28], [5.84, 5.85, 13.27], [-0.03, 0.04, 15.33], [1.45, 1.48, 15.35], [1.42, 1.43, 17.43], [-0.02, 11.68, 17.32], [-0.0, 2.93, 7.04], [1.46, 4.39, 6.95], [1.46, 4.38, 9.11], [-0.0, 2.92, 9.11], [-0.0, 2.92, 11.19], [1.46, 4.39, 11.19], [1.46, 4.38, 13.28], [0.0, 2.93, 13.26], [0.0, 2.96, 15.42], [1.46, 4.38, 15.39], [1.5, 4.35, 17.62], [-0.01, 2.92, 17.47], [-0.0, 5.85, 7.04], [1.46, 7.31, 6.95], [1.46, 7.31, 9.11], [-0.0, 5.85, 9.11], [-0.0, 5.85, 11.19], [1.46, 7.31, 11.19], [1.47, 7.3, 13.28], [0.0, 5.84, 13.26], [0.03, 5.81, 15.4], [1.47, 7.29, 15.34], [1.5, 7.29, 17.45], [0.02, 5.86, 17.48], [-0.0, 8.77, 7.04], [1.46, 10.23, 6.95], [1.46, 10.23, 9.11], [-0.0, 8.77, 9.11], [-0.0, 8.77, 11.19], [1.46, 10.23, 11.19], [-4.38, 4.39, 13.27], [0.0, 8.77, 13.27], [0.0, 8.74, 15.32], [-4.38, 4.4, 15.31], [1.43, 10.26, 17.26], [0.02, 8.78, 17.29], [2.92, 2.93, 7.04], [4.38, 4.39, 6.95], [4.38, 4.38, 9.11], [2.92, 2.92, 9.11], [2.92, 2.92, 11.19], [4.39, 4.39, 11.19], [4.37, 4.38, 13.28], [-2.92, 8.77, 13.27], [2.89, 2.93, 15.38], [4.36, 4.37, 15.34], [-1.43, 10.18, 17.38], [-2.9, 8.72, 17.43], [2.92, 5.85, 7.04], [4.38, 7.31, 6.95], [4.38, 7.31, 9.11], [2.92, 5.85, 9.11], [2.92, 5.85, 11.19], [4.39, 7.31, 11.19], [-1.46, 1.47, 13.28], [2.92, 5.84, 13.26], [2.91, 5.83, 15.4], [-1.47, 1.48, 15.35], [-1.48, 1.5, 17.46], [2.97, 5.83, 17.42], [-1.74, 5.29, 33.37], [-2.92, 7.63, 31.61], [-1.74, 5.3, 29.73], [-2.92, 7.63, 27.75], [-1.75, 5.29, 25.85], [-2.94, 7.6, 23.79], [-1.99, 5.24, 21.86], [-2.81, 8.18, 19.97], [1.76, 4.12, 33.37], [0.59, 6.46, 31.61], [1.77, 4.13, 29.73], [0.59, 6.46, 27.75], [1.76, 4.13, 25.85], [0.42, 6.54, 23.88], [1.75, 4.24, 22.18], [0.13, 6.24, 20.02], [2.93, 7.63, 33.37], [-4.09, 4.13, 31.61], [2.94, 7.64, 29.73], [-4.09, 4.13, 27.75], [2.93, 7.63, 25.85], [-4.11, 4.19, 23.96], [2.95, 7.57, 22.39], [2.4, 9.09, 19.88], [0.59, 0.62, 33.37], [-0.58, 2.96, 31.61], [0.6, 0.62, 29.73], [-0.58, 2.96, 27.75], [0.59, 0.62, 25.85], [-0.53, 2.94, 23.91], [-5.05, 6.13, 21.46], [-0.18, 2.85, 20.05], [-0.58, 8.8, 33.37], [4.1, 5.3, 31.61], [-0.57, 8.81, 29.73], [4.1, 5.29, 27.75], [-0.58, 8.8, 25.85], [4.25, 5.19, 23.9], [-0.39, 9.02, 21.67], [3.51, 5.79, 19.98]], "relaxed_positions_A": [[-2.92, 2.93, 7.04], [-1.47, 4.39, 6.95], [-1.46, 4.38, 9.11], [2.92, 8.77, 9.11], [2.92, 8.77, 11.19], [-1.46, 4.39, 11.19], [-1.45, 4.38, 13.31], [-2.92, 2.92, 13.28], [-2.9, 2.92, 15.46], [-1.44, 4.38, 15.42], [-1.47, 4.43, 17.66], [-2.96, 2.97, 17.47], [-2.92, 5.85, 7.04], [-1.47, 7.31, 6.95], [-1.46, 7.31, 9.11], [-2.92, 5.85, 9.11], [-2.92, 5.85, 11.19], [-1.46, 7.31, 11.19], [-1.46, 7.3, 13.31], [-2.92, 5.85, 13.29], [-2.9, 5.86, 15.42], [-1.46, 7.3, 15.37], [-1.43, 7.31, 17.49], [-2.95, 5.86, 17.41], [-0.0, 0.0, 7.04], [1.46, 1.46, 6.95], [1.46, 1.46, 9.11], [5.85, 5.85, 9.11], [0.0, 0.0, 11.19], [1.46, 1.46, 11.19], [1.46, 1.48, 13.31], [5.84, 5.85, 13.29], [-0.04, 0.04, 15.41], [1.45, 1.5, 15.4], [1.42, 1.44, 17.56], [-0.02, 11.68, 17.39], [-0.0, 2.93, 7.04], [1.46, 4.39, 6.95], [1.46, 4.38, 9.11], [-0.0, 2.92, 9.11], [0.0, 2.92, 11.19], [1.46, 4.39, 11.19], [1.46, 4.39, 13.31], [-0.0, 2.93, 13.27], [0.0, 2.96, 15.51], [1.46, 4.38, 15.44], [1.49, 4.36, 17.75], [-0.02, 2.93, 17.55], [-0.0, 5.85, 7.04], [1.46, 7.31, 6.95], [1.46, 7.31, 9.11], [-0.0, 5.85, 9.11], [0.0, 5.85, 11.19], [1.46, 7.31, 11.19], [1.47, 7.29, 13.31], [0.0, 5.84, 13.27], [0.03, 5.81, 15.51], [1.48, 7.28, 15.39], [1.51, 7.29, 17.57], [0.02, 5.87, 17.55], [-0.0, 8.77, 7.04], [1.46, 10.23, 6.95], [1.46, 10.23, 9.11], [-0.0, 8.77, 9.11], [0.0, 8.77, 11.19], [1.46, 10.23, 11.19], [-4.38, 4.39, 13.31], [0.0, 8.77, 13.29], [0.0, 8.74, 15.4], [-4.37, 4.38, 15.35], [1.43, 10.29, 17.36], [0.03, 8.77, 17.38], [2.92, 2.93, 7.04], [4.38, 4.39, 6.95], [4.38, 4.38, 9.11], [2.92, 2.92, 9.11], [2.92, 2.92, 11.19], [4.39, 4.39, 11.19], [4.37, 4.38, 13.31], [-2.93, 8.77, 13.28], [2.89, 2.93, 15.48], [4.35, 4.38, 15.39], [-1.42, 10.17, 17.54], [-2.9, 8.72, 17.51], [2.92, 5.85, 7.04], [4.38, 7.31, 6.95], [4.38, 7.31, 9.11], [2.92, 5.85, 9.11], [2.92, 5.85, 11.19], [4.39, 7.31, 11.19], [-1.47, 1.47, 13.31], [2.92, 5.84, 13.27], [2.91, 5.83, 15.5], [-1.47, 1.48, 15.39], [-1.49, 1.52, 17.58], [2.97, 5.83, 17.53], [-1.78, 5.28, 33.32], [-2.95, 7.62, 31.55], [-1.78, 5.28, 29.67], [-2.95, 7.62, 27.7], [-1.78, 5.28, 25.8], [-2.95, 7.61, 23.77], [-2.01, 5.2, 21.95], [-2.79, 8.18, 20.01], [1.73, 4.11, 33.32], [0.56, 6.45, 31.55], [1.73, 4.12, 29.67], [0.56, 6.45, 27.7], [1.73, 4.11, 25.8], [0.41, 6.51, 23.82], [1.76, 4.22, 22.19], [0.08, 6.21, 20.06], [2.9, 7.62, 33.32], [-4.12, 4.11, 31.55], [2.9, 7.62, 29.67], [-4.12, 4.11, 27.7], [2.9, 7.62, 25.8], [-4.16, 4.15, 23.98], [2.92, 7.59, 22.39], [2.33, 9.12, 19.93], [0.56, 0.6, 33.32], [-0.61, 2.94, 31.55], [0.56, 0.61, 29.67], [-0.61, 2.94, 27.7], [0.56, 0.6, 25.8], [-0.53, 2.91, 23.84], [-5.12, 6.14, 21.58], [-0.17, 2.83, 20.08], [-0.61, 8.79, 33.32], [4.07, 5.28, 31.55], [-0.61, 8.79, 29.67], [4.07, 5.28, 27.7], [-0.61, 8.79, 25.8], [4.21, 5.22, 23.86], [-0.4, 8.99, 21.72], [3.46, 5.82, 20.02]], "largest_force_eV_per_A": 0.032}, "run_times": ["structure search with the learned potential PET-MAD and D3 (136 atoms): 255 s on 16 vCPUs (AMD EPYC).", "r²SCAN+rVV10 relaxation of a slab in our DFT code, 7 runs (40 to 136 atoms): 50 to 424 s each on 16 vCPUs (AMD EPYC).", "r²SCAN+rVV10 single point of a slab in our DFT code, 7 runs (40 to 136 atoms): 49 to 400 s each on 16 vCPUs (AMD EPYC, Intel Xeon)."]}